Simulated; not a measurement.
{"formula": "La2Ag3Ga", "space_group": "Imm2", "property": "plasma frequency and Fermi velocity", "method": {"name": "r²SCAN", "program": "The DFT code and BoltzTraP2 26.3.1", "known_error": "In our tests on 28 metals, its plasma frequencies missed the measured ones by 13% in the median and were mostly too high, most of all in the magnets Fe and FeSn, at 1.7 and 2.6 times the measured."}, "notes": ["BoltzTraP2 interpolated the bands from 627 irreducible k-points. The sums over the Fermi surface are at 300 K, without spin–orbit coupling. The plasma frequency is Drude's, unscreened. All electrons are taken to have one mean free path λ, which isn't calculated. Correlations that make electrons heavier are left out."], "values": {"plasma_frequency_eV": 3.21, "rms_fermi_velocity_1e5_m_per_s": 3.94, "resistivity_times_mean_free_path_1e-16_ohm_m2": 19.9, "lowest_plasma_frequency_eV": 2.58, "highest_plasma_frequency_eV": 3.66, "resistivity_times_mean_free_path_along_best_axis_1e-16_ohm_m2": 15.3, "resistivity_times_mean_free_path_along_worst_axis_1e-16_ohm_m2": 28.4}, "structure": {"cell": {"a": 4.01, "b": 4.467, "c": 16.984}, "sites": [["La", "2a", 0, 0, 0], ["La", "2b", 0, 0.5, 0.2402], ["Ag", "2a", 0, 0, 0.4211], ["Ag", "2a", 0, 0, 0.5829], ["Ag", "2b", 0, 0.5, 0.815], ["Ga", "2b", 0, 0.5, 0.6578]], "relaxed_in": "r²SCAN", "starting_structure": "a calculated one from the Alexandria database"}, "ground_state": {"method": "r²SCAN", "program": "dft", "energy_above_hull_meV_per_atom": 83, "magnetic_order": "none"}, "notes_on_the_results": {"notes": ["The plasma frequency is 3.66 eV along a, 3.30 along c and 2.58 along b, with a root mean square of 3.21. On their own k-mesh, these sums have 0.65 states per eV and atom at the Fermi level.", "The resistivity times λ is 15.3 × 10⁻¹⁶ Ω m² along a, 19.8 along c and 28.4 along b, with a harmonic mean of 19.9.", "The remaining notes are on the crystal's structure and ground state.", "Another structure of this formula, one from Alexandria in space group Pmm2, lies 59 meV per atom below the crystal."]}, "run_times": {"this_property": ["r²SCAN single point with band energies (6 atoms, 320 k-points, bands at 98 k-points): 20 s on 4 vCPUs (Intel Xeon).", "r²SCAN single point with band energies, 4 runs (6 atoms, 320 k-points): from 24 s (bands at 320 k-points) to 36 s (bands at 282 k-points) on 16 vCPUs (Intel Xeon), summing to 2.0 min.", "BoltzTraP2, band interpolation and Boltzmann transport, 3 runs (6 atoms, 7 bands): from 3 s (98 irreducible k-points) to 5 s (282 irreducible k-points) on 4 vCPUs (AMD EPYC), summing to 12 s.", "Together these used 34 vCPU-minutes."]}}